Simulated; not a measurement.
{"formula": "CoP3", "space_group": "Im-3", "property": "relaxed structure and ground state", "method": {"name": "r²SCAN-L", "program": "VASP 6.6.1", "in_general": "The crystal is relaxed with density functional theory in VASP, a plane-wave PAW code, using r²SCAN-L, a meta-GGA functional that takes the density's Laplacian in place of the orbitals' kinetic energy, with spin. DFT starts from a learned potential's guess (PET-MAD or PET-OMat) where that lies near the starting structure, and from the starting structure too where the guess goes far. A few collinear magnetic orders are tried wherever a moment survives, and the relaxation keeps the starting symmetry unless such an order lowers it. All this is at 0 K, for perfectly ordered crystals, without zero-point energy, spin–orbit coupling, a Hubbard U or long-range dispersion forces. VASP gives the energies, forces and stresses, and our own optimiser moves the atoms and the cell, with the stress corrected for the finite cutoff. With moments it converges badly in VASP at these settings. In our tests on 16 small magnets a tenth of its runs failed, and only four crystals had a result after four or more hours on 16 CPUs. Four elements that it doesn't take here converged in it to energies that seem too low by over 0.1 eV per atom, and a compound could do the same.", "caveats": ["In our tests this functional took one or more elements, which it isn't run on, to energies that seem too low by over 0.1 eV per atom. A compound could do the same."]}, "values": {"volume_Å3_per_atom": 14.43, "density_g_per_cm3": 4.37, "formation_energy_eV_per_atom": -0.486, "band_gap_eV": 0.0, "magnetic_order": "none"}, "structure": {"cell": {"a": 7.729}, "sites": [["Co", "8c", 0.25, 0.25, 0.25], ["P", "24g", 0, 0.1447, 0.3482]], "relaxed_in": "r²SCAN-L", "starting_structure": "a measured one from the Crystallography Open Database", "before_relaxation": {"space_group": "Im-3", "cell": {"a": 7.711}, "sites": [["Co", "8c", 0.25, 0.25, 0.25], ["P", "24g", 0, 0.1451, 0.349]]}}, "measured": ["Measured at an unlisted temperature: a = 7.711 Å (Jeitschko et al., Zeitschrift für anorganische und allgemeine Chemie 626, 1112, 2000; COD 1526482). The relaxed volume is 0.7% larger. In the measured cell, the relaxed fractional coordinates put every atom within 0.01 Å of its measured place."], "notes_on_the_results": {"notes": ["Relaxed CoP₃: space group Im-3, 16 atoms in the primitive cell, 14.43 Å³ per atom, 4.37 g/cm³", "Neighbours: Co has 6 P at 2.23 Å [CoP₆ octahedron, angles 84 to 96°]. P has 2 Co at 2.23 Å and 2 P at 2.24 and 2.35 Å. The shortest Co–Co distance is 3.86 Å.", "Formation energy: −0.486 eV per atom, from ferromagnetic fcc Co (space group Fm-3m, not its usual form) and black P (space group Cmce; measured enthalpies start from red P or else from white P, which lies higher).", "Magnetism: no moments. No lower state came from starting with parallel spins.", "Band gap (r²SCAN-L): none, as the valence and conduction bands overlap, by at least 0.12 eV. The density of states at the Fermi level, averaged over about 0.1 eV, is under 0.02 per eV per atom."]}, "run_times": {"this_calculation": ["VASP, r²SCAN-L single point, 4 runs (16 atoms, light settings): from 3.5 min (3×3×3 k-mesh, spin-polarised) to 7.8 min (5×5×5 k-mesh, spin-polarised) on 4 vCPUs (AMD EPYC), summing to 22 min.", "VASP, r²SCAN-L single point (16 atoms, 6×6×6 k-mesh): 3.6 min on 16 vCPUs (AMD EPYC).", "The learned potential PET-OMat, finite-difference Hessian to precondition DFT's relaxation (16 atoms): 10 s on 4 vCPUs (Intel Xeon).", "VASP, r²SCAN-L relaxation (16 atoms, 5×5×5 k-mesh, 3 steps): 5.5 min on 16 vCPUs (Intel Xeon).", "VASP, r²SCAN-L single point with band energies (16 atoms, 6×6×6 k-mesh, bands at 160 k-points): 6.7 min on 16 vCPUs (AMD EPYC).", "Together these used 5.7 vCPU-hours."]}}